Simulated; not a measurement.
{"formula": "MgSn2O3", "space_group": "Pnma", "property": "elastic stiffness", "method": {"name": "r²SCAN, from the stresses under strains of about 1% with the atoms relaxed, at 0 K", "program": "dft", "known_error": "In our tests of r²SCAN on semiconductors and insulators without moments, the bulk modulus was typically 6% from the measured one (167 crystals), and the shear modulus 4%, mostly too high (57)."}, "notes": ["The constants are the independent ones, in Voigt's notation, with x along a and y in the plane of a and b.", "The first three moduli are a polycrystal's, as Hill's means of Reuss's and Voigt's bounds, and they give the sound speeds and the Debye temperature. The hydrostatic bulk modulus is a single crystal's, in the limit of zero pressure. The minimum conductivity is Cahill's estimate of what vibrations alone would carry in the same solid fully disordered, at high temperature, and isn't the crystal's.", "An elastically stable crystal can still have unstable vibrations.", "The values leave out spin–orbit coupling.", "The remaining notes are on the crystal's structure and ground state.", "The gap in r²SCAN is typically 20 to 30% too narrow, by our tests."], "caution": "Some of these results are doubtful; see the notes after them.", "structure": {"cell": {"a": 6.298, "b": 3.62, "c": 16.485}, "sites": [["Mg", "4c", 0.2205, 0.25, 0.1681], ["Sn", "4c", 0.2677, 0.25, 0.5037], ["Sn", "4c", 0.3571, 0.25, 0.8326], ["O", "4c", 0.0409, 0.25, 0.2675], ["O", "4c", 0.088, 0.25, 0.0513], ["O", "4c", 0.1771, 0.25, 0.6346]], "relaxed_in": "r²SCAN", "starting_structure": "a calculated one from the Open Quantum Materials Database"}, "values": {"bulk_modulus_GPa": 52.6, "shear_modulus_GPa": 34.0, "young_modulus_GPa": 83.9, "poisson_ratio": 0.23, "elastically_stable": true, "elastic_constants_GPa": {"C11": 59.1, "C12": 35.5, "C13": 22.8, "C22": 109, "C23": 71.6, "C33": 95.8, "C44": 67.8, "C55": 37.6, "C66": 45.4}, "density_g_per_cm3": 5.47, "hydrostatic_bulk_modulus_GPa": 47.1, "bulk_modulus_bounds_GPa": [47.1, 58.2], "shear_modulus_bounds_GPa": [28.9, 39.1], "universal_anisotropy_index": 2.0, "bulk_over_shear_modulus": 1.55, "young_moduli_along_x_y_z_GPa": [47.5, 48.9, 48.7], "linear_compressibilities_along_x_y_z_per_TPa": [14.3, -0.19, 7.19], "longitudinal_sound_speed_km_per_s": 4.23, "transverse_sound_speed_km_per_s": 2.49, "mean_sound_speed_km_per_s": 2.76, "debye_temperature_K": 329, "minimum_lattice_thermal_conductivity_W_per_m_K": 0.82}, "ground_state": {"method": "r²SCAN", "program": "dft", "energy_above_hull_meV_per_atom": 101, "magnetic_order": "none"}, "notes_on_the_results": {"notes": ["The crystal is so anisotropic that its polycrystal's shear modulus, and what follows from that, is only a rough guide."]}, "run_times": {"this_property": ["r²SCAN relaxation in a fixed cell for the elastic constants, 7 runs (24 atoms, 48 k-points): from 26 s (3 steps) to 2.7 min (6 steps) on 4 vCPUs, summing to 9.1 min."]}}